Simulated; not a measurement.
{"formula": "MgRhIrSi", "space_group": "F-43m", "property": "plasma frequency and Fermi velocity", "method": {"name": "r²SCAN", "program": "The DFT code and BoltzTraP2 26.3.1", "known_error": "In our tests on 28 metals, its plasma frequencies missed the measured ones by 13% in the median and were mostly too high, most of all in the magnets Fe and FeSn, at 1.7 and 2.6 times the measured."}, "notes": ["BoltzTraP2 interpolated the bands from 145 irreducible k-points. The sums over the Fermi surface are at 300 K, without spin–orbit coupling. The plasma frequency is Drude's, unscreened. All electrons are taken to have one mean free path λ, which isn't calculated. Correlations that make electrons heavier are left out."], "structure": {"cell": {"a": 5.966}, "sites": [["Mg", "4a", 0, 0, 0], ["Rh", "4c", 0.25, 0.25, 0.25], ["Ir", "4d", 0.75, 0.75, 0.75], ["Si", "4b", 0.5, 0.5, 0.5]], "relaxed_in": "r²SCAN", "starting_structure": "a calculated one from the Alexandria database"}, "values": {"plasma_frequency_eV": 4.45, "rms_fermi_velocity_1e5_m_per_s": 5.4, "resistivity_times_mean_free_path_1e-16_ohm_m2": 18.4}, "ground_state": {"method": "r²SCAN", "program": "dft", "energy_above_hull_meV_per_atom": 38, "magnetic_order": "none"}, "notes_on_the_results": {"notes": ["On their own k-mesh, these sums have 0.34 states per eV and atom at the Fermi level."]}, "run_times": {"this_property": ["r²SCAN single point with band energies, 3 runs (4 atoms, 1,024 k-points): from 6 s (bands at 56 k-points) to 12 s (bands at 320 k-points) on 4 vCPUs (AMD EPYC), summing to 25 s.", "BoltzTraP2, band interpolation and Boltzmann transport, 2 runs (4 atoms, 5 bands): 10 s (145 irreducible k-points) and 13 s (56 irreducible k-points) on 4 vCPUs (Intel Xeon).", "Together these used 3.2 vCPU-minutes."]}}